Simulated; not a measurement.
{"material": "amorphous Si₀.₆Zr₀.₄O₁.₇₁N₀.₁₉ on 4H-SiC", "family": "amorphous insulators on GaN and silicon carbide", "design": {"channel": "4H-SiC", "host": "Si", "guest": "Zr", "share": 0.4, "nitrogen": 0.1}, "what": "one periodic stack of amorphous Si₀.₆Zr₀.₄O₁.₇₁N₀.₁₉ and 4H-SiC(0001), with two interfaces", "formula": "Zr14C120H24N8O70Si141", "method": "Quenched from the melt with the learned potential PET-MAD, and partly relaxed in r²SCAN with the channel's inner planes held. The barriers use this stack's line-up, HSE06 edges for the channel, and dielectric-dependent PBE0 edges for the vibrating glass. The channel is two mirrored halves, whose backs are capped with hydrogen and face each other across a gap.", "check_against_measurements": {"summary": "Barriers for holes were compared with 18 photoemission values from three groups, mostly of simple oxides on GaN. A change of insulator within one group's values was 0.63 eV off, against 1.03 eV for predicting no change, but among the metal oxides alone it was hardly better than predicting no change. Barriers for electrons failed the same check (1.6 eV off, no better than no change), and oxynitrides, the interface's own dipole and the other properties are unchecked.", "properties": {"barrier for holes": {"bar": "missed, with an error in a change of 0.63 eV, where 0.5 was allowed and predicting no change gives 1.03", "least_change_taken_as_resolved": "0.65 eV"}}, "failed": {"barrier for electrons": "an error in a change of 1.63 eV, against a bar of 0.50 and 1.60 for predicting no change"}}, "known_limit": "Against 12 measured cases on GaN and SiC, ten of this method's conduction edges were within about 0.8 eV, as often high as low. MgO's was about 3 eV too low, and that of an oxide of Al and Ti 1.5 eV too high. So a change in the barrier for electrons between insulators was no better than predicting none.", "caveats": ["By our own rule, a cell is partly crystallised if its cations' strongest Bragg peak is over half a perfect crystal's. Glassy ones have 0.15 to 0.4 of it, and some lie between.", "The hybrid's gaps of these glasses can miss those of real films by about 2 eV either way. Silica's is 9.9 eV against a measured 8.9 (Afanas'ev and Stesmans, 2000), and MgO's barriers on GaN are 2.3 eV for holes and 0.1 for electrons, against a measured 1.2 and 2.8 (Supardan and colleagues, 2019)."], "against_photoemission": "This very pair wasn't compared. In the check's SiO₂ on 4H-SiC, the insulator's conduction edge over the channel's valence edge is 0.13 eV above one group's measured value, and the barrier for holes is 0.88 eV above one group's measured value. Nitrogen moves the valence edge, and this design may miss by another amount.", "quench_ps": 13.8, "partly_crystallised": false, "strongest_bragg_peak_of_the_cations": 0.26, "barriers_ev": {"electrons": 1.561, "holes": 1.941}, "r2scan_gap_at_one_k_point_ev": 2.955, "largest_force_left_ev_angstrom": 0.129, "structure_from_learned_potential": {"lattice_angstrom": [[9.228, 5.328, 0.0], [-9.228, 5.328, 0.0], [0.0, 0.0, 45.832]], "sites_fractional": [["Si", 0.9967, 0.5016, 0.5979], ["Si", 0.1734, 0.8381, 0.599], ["Si", 0.9977, 0.9996, 0.5986], ["Si", 0.165, 0.333, 0.5988], ["Si", 0.3297, 0.6614, 0.5971], ["Si", 0.3373, 0.1712, 0.5981], ["Si", 0.5025, 0.5015, 0.598], ["Si", 0.6649, 0.8325, 0.5964], ["Si", 0.4982, 0.997, 0.5975], ["Si", 0.6688, 0.3381, 0.5976], ["Si", 0.8362, 0.6706, 0.5968], ["Si", 0.8307, 0.1636, 0.5986], ["C", 0.1649, 0.6676, 0.5846], ["C", 0.3357, 0.0031, 0.5843], ["C", 0.1661, 0.1667, 0.5854], ["C", 0.3326, 0.4962, 0.5843], ["C", 0.4971, 0.8303, 0.5834], ["C", 0.502, 0.3354, 0.584], ["C", 0.6678, 0.6684, 0.5839], ["C", 0.8333, 0.0007, 0.5838], ["C", 0.6664, 0.167, 0.5852], ["C", 0.8335, 0.5021, 0.5829], ["C", 0.0051, 0.8376, 0.5849], ["C", 0.9976, 0.3329, 0.5856], ["Si", 0.1658, 0.6669, 0.5432], ["Si", 0.3336, 0.0004, 0.543], ["Si", 0.1666, 0.1667, 0.5435], ["Si", 0.3331, 0.499, 0.5431], ["Si", 0.4992, 0.8326, 0.5426], ["Si", 0.5003, 0.3337, 0.5429], ["Si", 0.6666, 0.6668, 0.5428], ["Si", 0.8336, 0.0004, 0.5428], ["Si", 0.6667, 0.1668, 0.5433], ["Si", 0.8333, 0.5003, 0.5425], ["Si", 0.0014, 0.8343, 0.5432], ["Si", 0.9992, 0.3329, 0.5435], ["C", 0.1667, 0.5, 0.5294], ["C", 0.3333, 0.8333, 0.5294], ["C", 0.1667, 1.0, 0.5294], ["C", 0.3333, 0.3333, 0.5294], ["C", 0.5, 0.6667, 0.5294], ["C", 0.5, 0.1667, 0.5294], ["C", 0.6667, 0.5, 0.5294], ["C", 0.8333, 0.8333, 0.5294], ["C", 0.6667, 1.0, 0.5294], ["C", 0.8333, 0.3333, 0.5294], ["C", 0.0, 0.6667, 0.5294], ["C", 0.0, 0.1667, 0.5294], ["Si", 0.1667, 0.5, 0.488], ["Si", 0.3333, 0.8333, 0.488], ["Si", 0.1667, 1.0, 0.488], ["Si", 0.3333, 0.3333, 0.488], ["Si", 0.5, 0.6667, 0.488], ["Si", 0.5, 0.1667, 0.488], ["Si", 0.6667, 0.5, 0.488], ["Si", 0.8333, 0.8333, 0.488], ["Si", 0.6667, 1.0, 0.488], ["Si", 0.8333, 0.3333, 0.488], ["Si", 0.0, 0.6667, 0.488], ["Si", 0.0, 0.1667, 0.488], ["C", 0.1667, 0.6667, 0.4743], ["C", 0.3333, 0.0, 0.4743], ["C", 0.1667, 0.1667, 0.4743], ["C", 0.3333, 0.5, 0.4743], ["C", 0.5, 0.8333, 0.4743], ["C", 0.5, 0.3333, 0.4743], ["C", 0.6667, 0.6667, 0.4743], ["C", 0.8333, 0.0, 0.4743], ["C", 0.6667, 0.1667, 0.4743], ["C", 0.8333, 0.5, 0.4743], ["C", 0.0, 0.8333, 0.4743], ["C", 0.0, 0.3333, 0.4743], ["Si", 0.1667, 0.6667, 0.4331], ["Si", 0.3333, 0.0, 0.4331], ["Si", 0.1667, 0.1667, 0.4331], ["Si", 0.3333, 0.5, 0.4331], ["Si", 0.5, 0.8333, 0.4331], ["Si", 0.5, 0.3333, 0.4331], ["Si", 0.6667, 0.6667, 0.4331], ["Si", 0.8333, 0.0, 0.4331], ["Si", 0.6667, 0.1667, 0.4331], ["Si", 0.8333, 0.5, 0.4331], ["Si", 0.0, 0.8333, 0.4331], ["Si", 0.0, 0.3333, 0.4331], ["C", 1.0, 0.5, 0.4195], ["C", 0.1667, 0.8333, 0.4195], ["C", 0.0, 0.0, 0.4195], ["C", 0.1667, 0.3333, 0.4195], ["C", 0.3333, 0.6667, 0.4195], ["C", 0.3333, 0.1667, 0.4195], ["C", 0.5, 0.5, 0.4195], ["C", 0.6667, 0.8333, 0.4195], ["C", 0.5, 1.0, 0.4195], ["C", 0.6667, 0.3333, 0.4195], ["C", 0.8333, 0.6667, 0.4195], ["C", 0.8333, 0.1667, 0.4195], ["Si", 1.0, 0.5, 0.3782], ["Si", 0.1667, 0.8333, 0.3782], ["Si", 0.0, 0.0, 0.3782], ["Si", 0.1667, 0.3333, 0.3782], ["Si", 0.3333, 0.6667, 0.3782], ["Si", 0.3333, 0.1667, 0.3782], ["Si", 0.5, 0.5, 0.3782], ["Si", 0.6667, 0.8333, 0.3782], ["Si", 0.5, 1.0, 0.3782], ["Si", 0.6667, 0.3333, 0.3782], ["Si", 0.8333, 0.6667, 0.3782], ["Si", 0.8333, 0.1667, 0.3782], ["C", 0.1667, 0.6667, 0.3644], ["C", 0.3333, 0.0, 0.3644], ["C", 0.1667, 0.1667, 0.3644], ["C", 0.3333, 0.5, 0.3644], ["C", 0.5, 0.8333, 0.3644], ["C", 0.5, 0.3333, 0.3644], ["C", 0.6667, 0.6667, 0.3644], ["C", 0.8333, 0.0, 0.3644], ["C", 0.6667, 0.1667, 0.3644], ["C", 0.8333, 0.5, 0.3644], ["C", 0.0, 0.8333, 0.3644], ["C", 0.0, 0.3333, 0.3644], ["H", 0.1667, 0.6667, 0.3411], ["H", 0.3333, 0.0, 0.3411], ["H", 0.1667, 0.1667, 0.3411], ["H", 0.3333, 0.5, 0.3411], ["H", 0.5, 0.8333, 0.3411], ["H", 0.5, 0.3333, 0.3411], ["H", 0.6667, 0.6667, 0.3411], ["H", 0.8333, 0.0, 0.3411], ["H", 0.6667, 0.1667, 0.3411], ["H", 0.8333, 0.5, 0.3411], ["H", 0.0, 0.8333, 0.3411], ["H", 0.0, 0.3333, 0.3411], ["Si", 0.0004, 0.5045, 0.0013], ["Si", 0.1652, 0.8351, 0.0037], ["Si", 0.002, 0.9974, 0.9975], ["Si", 0.1684, 0.3325, 0.9981], ["Si", 0.3295, 0.6663, 0.0006], ["Si", 0.331, 0.1629, 0.999], ["Si", 0.4989, 0.5008, 0.0008], ["Si", 0.6622, 0.828, 0.0018], ["Si", 0.5003, 0.9964, 0.999], ["Si", 0.6669, 0.3375, 0.0017], ["Si", 0.8312, 0.6666, 0.0009], ["Si", 0.8326, 0.1755, 0.995], ["C", 0.1661, 0.6678, 0.015], ["C", 0.3356, 0.0009, 0.0136], ["C", 0.1655, 0.1643, 0.0127], ["C", 0.3309, 0.5008, 0.0136], ["C", 0.4969, 0.8312, 0.0143], ["C", 0.4964, 0.3309, 0.0135], ["C", 0.6658, 0.6649, 0.0153], ["C", 0.834, 0.0038, 0.01], ["C", 0.6661, 0.1664, 0.0124], ["C", 0.8341, 0.5022, 0.0152], ["C", 0.9981, 0.8339, 0.0146], ["C", 0.9999, 0.334, 0.0118], ["Si", 0.1664, 0.6662, 0.0558], ["Si", 0.3345, 0.001, 0.0551], ["Si", 0.1663, 0.1661, 0.0543], ["Si", 0.3327, 0.5003, 0.0548], ["Si", 0.4992, 0.8328, 0.0552], ["Si", 0.4989, 0.3325, 0.0549], ["Si", 0.6664, 0.6661, 0.0556], ["Si", 0.8343, 0.0022, 0.0535], ["Si", 0.6672, 0.1663, 0.0543], ["Si", 0.8336, 0.5006, 0.0556], ["Si", 0.9993, 0.8338, 0.0554], ["Si", 0.9995, 0.3325, 0.054], ["C", 0.1667, 0.5, 0.0686], ["C", 0.3333, 0.8333, 0.0686], ["C", 0.1667, 1.0, 0.0686], ["C", 0.3333, 0.3333, 0.0686], ["C", 0.5, 0.6667, 0.0686], ["C", 0.5, 0.1667, 0.0686], ["C", 0.6667, 0.5, 0.0686], ["C", 0.8333, 0.8333, 0.0686], ["C", 0.6667, 1.0, 0.0686], ["C", 0.8333, 0.3333, 0.0686], ["C", 0.0, 0.6667, 0.0686], ["C", 0.0, 0.1667, 0.0686], ["Si", 0.1667, 0.5, 0.1099], ["Si", 0.3333, 0.8333, 0.1099], ["Si", 0.1667, 1.0, 0.1099], ["Si", 0.3333, 0.3333, 0.1099], ["Si", 0.5, 0.6667, 0.1099], ["Si", 0.5, 0.1667, 0.1099], ["Si", 0.6667, 0.5, 0.1099], ["Si", 0.8333, 0.8333, 0.1099], ["Si", 0.6667, 1.0, 0.1099], ["Si", 0.8333, 0.3333, 0.1099], ["Si", 0.0, 0.6667, 0.1099], ["Si", 0.0, 0.1667, 0.1099], ["C", 0.1667, 0.6667, 0.1236], ["C", 0.3333, 0.0, 0.1236], ["C", 0.1667, 0.1667, 0.1236], ["C", 0.3333, 0.5, 0.1236], ["C", 0.5, 0.8333, 0.1236], ["C", 0.5, 0.3333, 0.1236], ["C", 0.6667, 0.6667, 0.1236], ["C", 0.8333, 0.0, 0.1236], ["C", 0.6667, 0.1667, 0.1236], ["C", 0.8333, 0.5, 0.1236], ["C", 0.0, 0.8333, 0.1236], ["C", 0.0, 0.3333, 0.1236], ["Si", 0.1667, 0.6667, 0.1648], ["Si", 0.3333, 0.0, 0.1648], ["Si", 0.1667, 0.1667, 0.1648], ["Si", 0.3333, 0.5, 0.1648], ["Si", 0.5, 0.8333, 0.1648], ["Si", 0.5, 0.3333, 0.1648], ["Si", 0.6667, 0.6667, 0.1648], ["Si", 0.8333, 0.0, 0.1648], ["Si", 0.6667, 0.1667, 0.1648], ["Si", 0.8333, 0.5, 0.1648], ["Si", 0.0, 0.8333, 0.1648], ["Si", 0.0, 0.3333, 0.1648], ["C", 1.0, 0.5, 0.1784], ["C", 0.1667, 0.8333, 0.1784], ["C", 0.0, 0.0, 0.1784], ["C", 0.1667, 0.3333, 0.1784], ["C", 0.3333, 0.6667, 0.1784], ["C", 0.3333, 0.1667, 0.1784], ["C", 0.5, 0.5, 0.1784], ["C", 0.6667, 0.8333, 0.1784], ["C", 0.5, 1.0, 0.1784], ["C", 0.6667, 0.3333, 0.1784], ["C", 0.8333, 0.6667, 0.1784], ["C", 0.8333, 0.1667, 0.1784], ["Si", 1.0, 0.5, 0.2197], ["Si", 0.1667, 0.8333, 0.2197], ["Si", 0.0, 0.0, 0.2197], ["Si", 0.1667, 0.3333, 0.2197], ["Si", 0.3333, 0.6667, 0.2197], ["Si", 0.3333, 0.1667, 0.2197], ["Si", 0.5, 0.5, 0.2197], ["Si", 0.6667, 0.8333, 0.2197], ["Si", 0.5, 1.0, 0.2197], ["Si", 0.6667, 0.3333, 0.2197], ["Si", 0.8333, 0.6667, 0.2197], ["Si", 0.8333, 0.1667, 0.2197], ["C", 0.1667, 0.6667, 0.2335], ["C", 0.3333, 0.0, 0.2335], ["C", 0.1667, 0.1667, 0.2335], ["C", 0.3333, 0.5, 0.2335], ["C", 0.5, 0.8333, 0.2335], ["C", 0.5, 0.3333, 0.2335], ["C", 0.6667, 0.6667, 0.2335], ["C", 0.8333, 0.0, 0.2335], ["C", 0.6667, 0.1667, 0.2335], ["C", 0.8333, 0.5, 0.2335], ["C", 0.0, 0.8333, 0.2335], ["C", 0.0, 0.3333, 0.2335], ["H", 0.1667, 0.6667, 0.2569], ["H", 0.3333, 0.0, 0.2569], ["H", 0.1667, 0.1667, 0.2569], ["H", 0.3333, 0.5, 0.2569], ["H", 0.5, 0.8333, 0.2569], ["H", 0.5, 0.3333, 0.2569], ["H", 0.6667, 0.6667, 0.2569], ["H", 0.8333, 0.0, 0.2569], ["H", 0.6667, 0.1667, 0.2569], ["H", 0.8333, 0.5, 0.2569], ["H", 0.0, 0.8333, 0.2569], ["H", 0.0, 0.3333, 0.2569], ["Si", 0.4807, 0.5201, 0.7668], ["O", 0.9817, 0.9932, 0.6347], ["O", 0.7221, 0.5297, 0.8786], ["O", 0.2027, 0.858, 0.635], ["O", 0.0713, 0.029, 0.8615], ["Si", 0.8333, 0.5085, 0.6474], ["Si", 0.807, 0.1388, 0.9231], ["O", 0.1678, 0.8266, 0.9673], ["O", 0.3375, 0.2365, 0.8545], ["O", 0.91, 0.6631, 0.7902], ["O", 0.923, 0.2421, 0.8999], ["O", 0.4767, 0.8819, 0.7978], ["Zr", 0.2202, 0.7119, 0.8748], ["O", 0.542, 0.6234, 0.862], ["O", 0.4554, 0.65, 0.7775], ["O", 0.1738, 0.7334, 0.7737], ["Zr", 0.0442, 0.1794, 0.6674], ["O", 0.0529, 0.7791, 0.6919], ["O", 0.3668, 0.0101, 0.9006], ["O", 0.707, 0.0989, 0.8078], ["O", 0.085, 0.5079, 0.8814], ["O", 0.1264, 0.4371, 0.792], ["O", 0.6896, 0.3637, 0.6334], ["O", 0.186, 0.329, 0.9633], ["O", 0.8336, 0.7874, 0.861], ["Si", 0.3471, 0.9099, 0.6573], ["O", 0.1637, 0.0934, 0.6751], ["O", 0.6324, 0.0751, 0.9089], ["O", 0.4271, 0.7524, 0.8964], ["N", 0.8089, 0.5315, 0.6829], ["O", 0.9089, 0.0179, 0.6975], ["Si", 0.8362, 0.3866, 0.9498], ["Zr", 0.3371, 0.2125, 0.8123], ["Si", 0.6539, 0.982, 0.647], ["O", 0.2146, 0.1949, 0.7346], ["Si", 0.5237, 0.0836, 0.8838], ["O", 0.1288, 0.1479, 0.799], ["Zr", 0.3545, 0.3541, 0.9367], ["O", 0.2159, 0.1612, 0.9089], ["N", 0.8448, 0.6668, 0.6339], ["Si", 0.6942, 0.6273, 0.8558], ["N", 0.5015, 0.9803, 0.635], ["Si", 0.7599, 0.6632, 0.7928], ["O", 0.0677, 0.534, 0.6927], ["O", 0.3209, 0.1454, 0.9623], ["Si", 0.4802, 0.63, 0.8939], ["O", 0.8266, 0.6761, 0.9657], ["O", 0.778, 0.824, 0.7945], ["Si", 0.3388, 0.1691, 0.6687], ["Si", 0.9699, 0.6044, 0.7018], ["Si", 0.194, 0.1851, 0.8743], ["N", 0.8335, 0.2231, 0.9567], ["Si", 0.0237, 0.7194, 0.763], ["O", 0.3492, 0.481, 0.9055], ["Zr", 0.9827, 0.2448, 0.8041], ["O", 0.6542, 0.5794, 0.7653], ["O", 0.7351, 0.7594, 0.6882], ["N", 0.4227, 0.3226, 0.6885], ["O", 0.4526, 0.1157, 0.8079], ["O", 0.1457, 0.3221, 0.6346], ["Si", 0.3083, 0.3327, 0.7135], ["O", 0.5251, 0.3537, 0.9176], ["Si", 0.0159, 0.34, 0.8725], ["O", 0.6703, 0.8802, 0.7347], ["Zr", 0.2101, 0.9811, 0.9305], ["O", 0.4447, 0.5992, 0.6847], ["Zr", 0.6858, 0.9302, 0.7777], ["O", 0.3034, 0.6731, 0.9639], ["O", 0.0019, 0.8654, 0.9085], ["O", 0.6856, 0.5756, 0.8227], ["O", 0.9739, 0.4983, 0.6339], ["O", 0.1817, 0.3485, 0.6943], ["Zr", 0.2563, 0.5778, 0.6728], ["O", 0.2778, 0.6778, 0.8368], ["N", 0.0015, 0.5249, 0.9628], ["O", 0.5005, 0.9747, 0.9636], ["O", 0.0093, 0.974, 0.962], ["O", 0.1436, 0.3005, 0.8672], ["N", 0.7814, 0.9747, 0.9268], ["O", 0.926, 0.294, 0.8427], ["O", 0.6077, 0.2519, 0.8751], ["Zr", 0.2803, 0.6553, 0.7949], ["O", 0.8088, 0.132, 0.6356], ["Zr", 0.5573, 0.8676, 0.9339], ["O", 0.5148, 0.5072, 0.6331], ["Si", 0.5369, 0.0294, 0.8176], ["O", 0.4898, 0.4923, 0.9659], ["O", 0.6403, 0.7994, 0.967], ["Zr", 0.5781, 0.5347, 0.674], ["O", 0.3537, 0.1864, 0.6333], ["O", 0.1785, 0.7469, 0.92], ["O", 0.6649, 0.8472, 0.6323], ["O", 0.6566, 0.9678, 0.6816], ["O", 0.4173, 0.3879, 0.7901], ["Si", 0.7339, 0.9024, 0.7026], ["Si", 0.6599, 0.3853, 0.8981], ["O", 0.0387, 0.8734, 0.7539], ["Zr", 0.9336, 0.8234, 0.6674], ["O", 0.9507, 0.6025, 0.7369], ["Si", 0.1567, 0.6762, 0.9517], ["O", 0.6921, 0.3645, 0.9668], ["O", 0.0947, 0.793, 0.862], ["O", 0.4078, 0.4661, 0.7352], ["O", 0.5043, 0.9958, 0.8533], ["N", 0.892, 0.1072, 0.7687], ["O", 0.3084, 0.6385, 0.6316], ["Si", 0.9992, 0.8624, 0.872], ["O", 0.3287, 0.7865, 0.6791], ["Zr", 0.0483, 0.0608, 0.7582], ["Zr", 0.8221, 0.8141, 0.9364], ["O", 0.3763, 0.0462, 0.6775], ["O", 0.6164, 0.6973, 0.9163], ["O", 0.8021, 0.4051, 0.9163]]}, "structure_after_r2scan": {"lattice_angstrom": [[9.228, 5.328, 0.0], [-9.228, 5.328, 0.0], [0.0, 0.0, 45.832]], "sites_fractional": [["Si", 0.9965, 0.5009, 0.5978], ["Si", 0.1734, 0.8371, 0.5989], ["Si", 0.9977, 0.9992, 0.5985], ["Si", 0.1648, 0.3326, 0.5988], ["Si", 0.3296, 0.6609, 0.5972], ["Si", 0.3372, 0.1705, 0.5981], ["Si", 0.5016, 0.5007, 0.5978], ["Si", 0.6646, 0.8322, 0.5963], ["Si", 0.4978, 0.9964, 0.5975], ["Si", 0.6683, 0.3372, 0.5975], ["Si", 0.8353, 0.6695, 0.5972], ["Si", 0.8301, 0.1629, 0.5984], ["C", 0.165, 0.667, 0.5846], ["C", 0.3352, 0.0026, 0.5843], ["C", 0.1664, 0.1663, 0.5854], ["C", 0.3323, 0.4961, 0.5842], ["C", 0.4969, 0.8299, 0.5834], ["C", 0.5016, 0.3346, 0.584], ["C", 0.6675, 0.6679, 0.584], ["C", 0.8332, 0.0001, 0.5837], ["C", 0.666, 0.1667, 0.5851], ["C", 0.8332, 0.5017, 0.5829], ["C", 0.0045, 0.8364, 0.5851], ["C", 0.9973, 0.3324, 0.5856], ["Si", 0.1659, 0.6669, 0.5432], ["Si", 0.3336, 0.0004, 0.5431], ["Si", 0.1666, 0.1666, 0.5435], ["Si", 0.3331, 0.4988, 0.5431], ["Si", 0.4991, 0.8323, 0.5427], ["Si", 0.5003, 0.3336, 0.543], ["Si", 0.6666, 0.6667, 0.5429], ["Si", 0.8336, 0.0003, 0.5428], ["Si", 0.6666, 0.1667, 0.5433], ["Si", 0.8333, 0.5004, 0.5426], ["Si", 0.0013, 0.834, 0.5434], ["Si", 0.9991, 0.3328, 0.5435], ["C", 0.1667, 0.5, 0.5294], ["C", 0.3333, 0.8333, 0.5294], ["C", 0.1667, 1.0, 0.5294], ["C", 0.3333, 0.3333, 0.5294], ["C", 0.5, 0.6667, 0.5294], ["C", 0.5, 0.1667, 0.5294], ["C", 0.6667, 0.5, 0.5294], ["C", 0.8333, 0.8333, 0.5294], ["C", 0.6667, 1.0, 0.5294], ["C", 0.8333, 0.3333, 0.5294], ["C", 0.0, 0.6667, 0.5294], ["C", 0.0, 0.1667, 0.5294], ["Si", 0.1667, 0.5, 0.488], ["Si", 0.3333, 0.8333, 0.488], ["Si", 0.1667, 1.0, 0.488], ["Si", 0.3333, 0.3333, 0.488], ["Si", 0.5, 0.6667, 0.488], ["Si", 0.5, 0.1667, 0.488], ["Si", 0.6667, 0.5, 0.488], ["Si", 0.8333, 0.8333, 0.488], ["Si", 0.6667, 1.0, 0.488], ["Si", 0.8333, 0.3333, 0.488], ["Si", 0.0, 0.6667, 0.488], ["Si", 0.0, 0.1667, 0.488], ["C", 0.1667, 0.6667, 0.4743], ["C", 0.3333, 0.0, 0.4743], ["C", 0.1667, 0.1667, 0.4743], ["C", 0.3333, 0.5, 0.4743], ["C", 0.5, 0.8333, 0.4743], ["C", 0.5, 0.3333, 0.4743], ["C", 0.6667, 0.6667, 0.4743], ["C", 0.8333, 0.0, 0.4743], ["C", 0.6667, 0.1667, 0.4743], ["C", 0.8333, 0.5, 0.4743], ["C", 0.0, 0.8333, 0.4743], ["C", 0.0, 0.3333, 0.4743], ["Si", 0.1667, 0.6667, 0.4331], ["Si", 0.3333, 0.0, 0.4331], ["Si", 0.1667, 0.1667, 0.4331], ["Si", 0.3333, 0.5, 0.4331], ["Si", 0.5, 0.8333, 0.4331], ["Si", 0.5, 0.3333, 0.4331], ["Si", 0.6667, 0.6667, 0.4331], ["Si", 0.8333, 0.0, 0.4331], ["Si", 0.6667, 0.1667, 0.4331], ["Si", 0.8333, 0.5, 0.4331], ["Si", 0.0, 0.8333, 0.4331], ["Si", 0.0, 0.3333, 0.4331], ["C", 1.0, 0.5, 0.4195], ["C", 0.1667, 0.8333, 0.4195], ["C", 0.0, 0.0, 0.4195], ["C", 0.1667, 0.3333, 0.4195], ["C", 0.3333, 0.6667, 0.4195], ["C", 0.3333, 0.1667, 0.4195], ["C", 0.5, 0.5, 0.4195], ["C", 0.6667, 0.8333, 0.4195], ["C", 0.5, 1.0, 0.4195], ["C", 0.6667, 0.3333, 0.4195], ["C", 0.8333, 0.6667, 0.4195], ["C", 0.8333, 0.1667, 0.4195], ["Si", 1.0, 0.5, 0.3782], ["Si", 0.1667, 0.8333, 0.3782], ["Si", 0.0, 0.0, 0.3782], ["Si", 0.1667, 0.3333, 0.3782], ["Si", 0.3333, 0.6667, 0.3782], ["Si", 0.3333, 0.1667, 0.3782], ["Si", 0.5, 0.5, 0.3782], ["Si", 0.6667, 0.8333, 0.3782], ["Si", 0.5, 1.0, 0.3782], ["Si", 0.6667, 0.3333, 0.3782], ["Si", 0.8333, 0.6667, 0.3782], ["Si", 0.8333, 0.1667, 0.3782], ["C", 0.1667, 0.6667, 0.3644], ["C", 0.3333, 0.0, 0.3644], ["C", 0.1667, 0.1667, 0.3644], ["C", 0.3333, 0.5, 0.3644], ["C", 0.5, 0.8333, 0.3644], ["C", 0.5, 0.3333, 0.3644], ["C", 0.6667, 0.6667, 0.3644], ["C", 0.8333, 0.0, 0.3644], ["C", 0.6667, 0.1667, 0.3644], ["C", 0.8333, 0.5, 0.3644], ["C", 0.0, 0.8333, 0.3644], ["C", 0.0, 0.3333, 0.3644], ["H", 0.1667, 0.6667, 0.3411], ["H", 0.3333, 0.0, 0.3411], ["H", 0.1667, 0.1667, 0.3411], ["H", 0.3333, 0.5, 0.3411], ["H", 0.5, 0.8333, 0.3411], ["H", 0.5, 0.3333, 0.3411], ["H", 0.6667, 0.6667, 0.3411], ["H", 0.8333, 0.0, 0.3411], ["H", 0.6667, 0.1667, 0.3411], ["H", 0.8333, 0.5, 0.3411], ["H", 0.0, 0.8333, 0.3411], ["H", 0.0, 0.3333, 0.3411], ["Si", 0.0006, 0.5038, 0.0014], ["Si", 0.1649, 0.8346, 0.0035], ["Si", 0.0006, 0.9971, 0.9981], ["Si", 0.1693, 0.3324, 0.9982], ["Si", 0.33, 0.666, 0.0008], ["Si", 0.3309, 0.1619, 0.999], ["Si", 0.4995, 0.5008, 0.0008], ["Si", 0.6631, 0.8285, 0.0018], ["Si", 0.5004, 0.996, 0.9988], ["Si", 0.6673, 0.3369, 0.0017], ["Si", 0.8313, 0.6662, 0.0009], ["Si", 0.8329, 0.1748, 0.9954], ["C", 0.1662, 0.6678, 0.015], ["C", 0.3354, 1.0, 0.0135], ["C", 0.1657, 0.1643, 0.0127], ["C", 0.3315, 0.5007, 0.0136], ["C", 0.4976, 0.8311, 0.0142], ["C", 0.4969, 0.3307, 0.0133], ["C", 0.6659, 0.6649, 0.0152], ["C", 0.8335, 0.0037, 0.0106], ["C", 0.6657, 0.1661, 0.0124], ["C", 0.8342, 0.5018, 0.0152], ["C", 0.9984, 0.8334, 0.0146], ["C", 0.0008, 0.3339, 0.0119], ["Si", 0.1663, 0.6662, 0.0558], ["Si", 0.3344, 0.0008, 0.0549], ["Si", 0.1663, 0.166, 0.0542], ["Si", 0.3328, 0.5002, 0.0547], ["Si", 0.4992, 0.8326, 0.0551], ["Si", 0.4989, 0.3323, 0.0547], ["Si", 0.6664, 0.6659, 0.0555], ["Si", 0.834, 0.0021, 0.0536], ["Si", 0.6668, 0.166, 0.0542], ["Si", 0.8337, 0.5006, 0.0555], ["Si", 0.9993, 0.8335, 0.0553], ["Si", 0.9997, 0.3325, 0.054], ["C", 0.1667, 0.5, 0.0686], ["C", 0.3333, 0.8333, 0.0686], ["C", 0.1667, 1.0, 0.0686], ["C", 0.3333, 0.3333, 0.0686], ["C", 0.5, 0.6667, 0.0686], ["C", 0.5, 0.1667, 0.0686], ["C", 0.6667, 0.5, 0.0686], ["C", 0.8333, 0.8333, 0.0686], ["C", 0.6667, 1.0, 0.0686], ["C", 0.8333, 0.3333, 0.0686], ["C", 0.0, 0.6667, 0.0686], ["C", 0.0, 0.1667, 0.0686], ["Si", 0.1667, 0.5, 0.1099], ["Si", 0.3333, 0.8333, 0.1099], ["Si", 0.1667, 1.0, 0.1099], ["Si", 0.3333, 0.3333, 0.1099], ["Si", 0.5, 0.6667, 0.1099], ["Si", 0.5, 0.1667, 0.1099], ["Si", 0.6667, 0.5, 0.1099], ["Si", 0.8333, 0.8333, 0.1099], ["Si", 0.6667, 1.0, 0.1099], ["Si", 0.8333, 0.3333, 0.1099], ["Si", 0.0, 0.6667, 0.1099], ["Si", 0.0, 0.1667, 0.1099], ["C", 0.1667, 0.6667, 0.1236], ["C", 0.3333, 0.0, 0.1236], ["C", 0.1667, 0.1667, 0.1236], ["C", 0.3333, 0.5, 0.1236], ["C", 0.5, 0.8333, 0.1236], ["C", 0.5, 0.3333, 0.1236], ["C", 0.6667, 0.6667, 0.1236], ["C", 0.8333, 0.0, 0.1236], ["C", 0.6667, 0.1667, 0.1236], ["C", 0.8333, 0.5, 0.1236], ["C", 0.0, 0.8333, 0.1236], ["C", 0.0, 0.3333, 0.1236], ["Si", 0.1667, 0.6667, 0.1648], ["Si", 0.3333, 0.0, 0.1648], ["Si", 0.1667, 0.1667, 0.1648], ["Si", 0.3333, 0.5, 0.1648], ["Si", 0.5, 0.8333, 0.1648], ["Si", 0.5, 0.3333, 0.1648], ["Si", 0.6667, 0.6667, 0.1648], ["Si", 0.8333, 0.0, 0.1648], ["Si", 0.6667, 0.1667, 0.1648], ["Si", 0.8333, 0.5, 0.1648], ["Si", 0.0, 0.8333, 0.1648], ["Si", 0.0, 0.3333, 0.1648], ["C", 1.0, 0.5, 0.1784], ["C", 0.1667, 0.8333, 0.1784], ["C", 0.0, 0.0, 0.1784], ["C", 0.1667, 0.3333, 0.1784], ["C", 0.3333, 0.6667, 0.1784], ["C", 0.3333, 0.1667, 0.1784], ["C", 0.5, 0.5, 0.1784], ["C", 0.6667, 0.8333, 0.1784], ["C", 0.5, 1.0, 0.1784], ["C", 0.6667, 0.3333, 0.1784], ["C", 0.8333, 0.6667, 0.1784], ["C", 0.8333, 0.1667, 0.1784], ["Si", 1.0, 0.5, 0.2197], ["Si", 0.1667, 0.8333, 0.2197], ["Si", 0.0, 0.0, 0.2197], ["Si", 0.1667, 0.3333, 0.2197], ["Si", 0.3333, 0.6667, 0.2197], ["Si", 0.3333, 0.1667, 0.2197], ["Si", 0.5, 0.5, 0.2197], ["Si", 0.6667, 0.8333, 0.2197], ["Si", 0.5, 1.0, 0.2197], ["Si", 0.6667, 0.3333, 0.2197], ["Si", 0.8333, 0.6667, 0.2197], ["Si", 0.8333, 0.1667, 0.2197], ["C", 0.1667, 0.6667, 0.2335], ["C", 0.3333, 0.0, 0.2335], ["C", 0.1667, 0.1667, 0.2335], ["C", 0.3333, 0.5, 0.2335], ["C", 0.5, 0.8333, 0.2335], ["C", 0.5, 0.3333, 0.2335], ["C", 0.6667, 0.6667, 0.2335], ["C", 0.8333, 0.0, 0.2335], ["C", 0.6667, 0.1667, 0.2335], ["C", 0.8333, 0.5, 0.2335], ["C", 0.0, 0.8333, 0.2335], ["C", 0.0, 0.3333, 0.2335], ["H", 0.1667, 0.6667, 0.2569], ["H", 0.3333, 0.0, 0.2569], ["H", 0.1667, 0.1667, 0.2569], ["H", 0.3333, 0.5, 0.2569], ["H", 0.5, 0.8333, 0.2569], ["H", 0.5, 0.3333, 0.2569], ["H", 0.6667, 0.6667, 0.2569], ["H", 0.8333, 0.0, 0.2569], ["H", 0.6667, 0.1667, 0.2569], ["H", 0.8333, 0.5, 0.2569], ["H", 0.0, 0.8333, 0.2569], ["H", 0.0, 0.3333, 0.2569], ["Si", 0.4843, 0.5182, 0.767], ["O", 0.9832, 0.9936, 0.6346], ["O", 0.7246, 0.5318, 0.8795], ["O", 0.2026, 0.8557, 0.6351], ["O", 0.0839, 0.0285, 0.8612], ["Si", 0.833, 0.5053, 0.6476], ["Si", 0.8094, 0.1376, 0.9234], ["O", 0.1676, 0.8253, 0.9669], ["O", 0.3464, 0.2415, 0.8546], ["O", 0.9139, 0.6593, 0.7898], ["O", 0.9266, 0.2423, 0.9005], ["O", 0.4836, 0.8824, 0.7979], ["Zr", 0.2216, 0.7064, 0.8749], ["O", 0.5487, 0.6281, 0.862], ["O", 0.4619, 0.6504, 0.7774], ["O", 0.1784, 0.7305, 0.7735], ["Zr", 0.0451, 0.1801, 0.6673], ["O", 0.0504, 0.7739, 0.6916], ["O", 0.3719, 0.008, 0.8992], ["O", 0.7135, 0.1023, 0.8061], ["O", 0.0854, 0.5028, 0.8805], ["O", 0.1321, 0.4369, 0.7922], ["O", 0.6887, 0.3625, 0.6333], ["O", 0.1889, 0.3304, 0.9632], ["O", 0.8402, 0.7907, 0.8618], ["Si", 0.3472, 0.9075, 0.6573], ["O", 0.1637, 0.0923, 0.675], ["O", 0.6359, 0.0773, 0.9093], ["O", 0.4287, 0.7503, 0.8962], ["N", 0.8079, 0.5218, 0.6832], ["O", 0.9091, 0.0129, 0.6962], ["Si", 0.838, 0.3847, 0.9498], ["Zr", 0.3395, 0.2112, 0.8125], ["Si", 0.6542, 0.9818, 0.6469], ["O", 0.2179, 0.1923, 0.7347], ["Si", 0.5321, 0.0856, 0.8832], ["O", 0.1303, 0.1474, 0.7993], ["Zr", 0.3576, 0.3544, 0.9372], ["O", 0.2232, 0.1592, 0.9089], ["N", 0.843, 0.6643, 0.6346], ["Si", 0.7004, 0.6307, 0.8564], ["N", 0.5015, 0.9797, 0.6351], ["Si", 0.7649, 0.6617, 0.7929], ["O", 0.0705, 0.5313, 0.6923], ["O", 0.3214, 0.1437, 0.9623], ["Si", 0.4851, 0.6308, 0.8939], ["O", 0.8286, 0.675, 0.9656], ["O", 0.784, 0.8231, 0.7937], ["Si", 0.3391, 0.1664, 0.6686], ["Si", 0.97, 0.5989, 0.7015], ["Si", 0.2024, 0.1851, 0.8744], ["N", 0.8345, 0.2207, 0.9571], ["Si", 0.0282, 0.7163, 0.7627], ["O", 0.3553, 0.4796, 0.9052], ["Zr", 0.9802, 0.2439, 0.8029], ["O", 0.657, 0.5748, 0.7658], ["O", 0.7373, 0.7556, 0.6878], ["N", 0.4243, 0.3198, 0.6885], ["O", 0.4564, 0.1149, 0.8081], ["O", 0.1462, 0.3219, 0.6347], ["Si", 0.3107, 0.3306, 0.7136], ["O", 0.5284, 0.3505, 0.9182], ["Si", 0.0179, 0.334, 0.8726], ["O", 0.6733, 0.8744, 0.7341], ["Zr", 0.2212, 0.9811, 0.93], ["O", 0.4477, 0.5958, 0.6851], ["Zr", 0.6878, 0.9261, 0.7768], ["O", 0.3037, 0.6717, 0.9642], ["O", 0.011, 0.8681, 0.9089], ["O", 0.6943, 0.5786, 0.8233], ["O", 0.9734, 0.4971, 0.6337], ["O", 0.1841, 0.3465, 0.6946], ["Zr", 0.2606, 0.5774, 0.6728], ["O", 0.284, 0.6783, 0.8368], ["N", 0.0029, 0.524, 0.9628], ["O", 0.4998, 0.9735, 0.9633], ["O", 0.0023, 0.9742, 0.9627], ["O", 0.1473, 0.2969, 0.8683], ["N", 0.781, 0.9725, 0.9257], ["O", 0.9279, 0.2825, 0.8428], ["O", 0.6132, 0.2544, 0.8749], ["Zr", 0.2861, 0.6542, 0.795], ["O", 0.8074, 0.1317, 0.6355], ["Zr", 0.56, 0.8673, 0.9338], ["O", 0.5123, 0.5046, 0.633], ["Si", 0.545, 0.0319, 0.817], ["O", 0.4927, 0.4934, 0.9658], ["O", 0.6464, 0.8043, 0.9668], ["Zr", 0.5805, 0.5312, 0.6734], ["O", 0.3543, 0.184, 0.6333], ["O", 0.1846, 0.7451, 0.9199], ["O", 0.665, 0.8474, 0.6321], ["O", 0.6561, 0.9641, 0.6815], ["O", 0.4184, 0.3879, 0.7908], ["Si", 0.7347, 0.8976, 0.7018], ["Si", 0.6631, 0.3856, 0.8984], ["O", 0.0449, 0.8709, 0.7538], ["Zr", 0.9373, 0.8255, 0.667], ["O", 0.9551, 0.5991, 0.7367], ["Si", 0.158, 0.6745, 0.9517], ["O", 0.6946, 0.3627, 0.9668], ["O", 0.0963, 0.7875, 0.8622], ["O", 0.41, 0.463, 0.7356], ["O", 0.5202, 0.0006, 0.8528], ["N", 0.8948, 0.1033, 0.7675], ["O", 0.3104, 0.6386, 0.6318], ["Si", 0.0064, 0.8627, 0.8725], ["O", 0.3299, 0.7847, 0.6793], ["Zr", 0.0529, 0.0578, 0.7586], ["Zr", 0.8277, 0.8169, 0.937], ["O", 0.3742, 0.0423, 0.6778], ["O", 0.6184, 0.698, 0.9168], ["O", 0.8054, 0.405, 0.9163]]}, "definitions": "The barrier for holes is the channel's valence edge less the insulator's, and that for electrons is the insulator's conduction edge less the channel's. By our own rule, the glass's valence edge passes over one filled level for every 20 anions, which in oxides usually puts it 0.2 to 0.7 eV under the highest, and with nitrogen can put it further. Its conduction edge passes over up to as many empty levels that are spread over fewer than ten atoms.", "run_times": ["r²SCAN and HSE06 on the channel's crystal (8 atoms): 8 s on 16 vCPUs (Intel Xeon).", "melt, quench and vibrations of the glass with PET-MAD, 6 runs (110 atoms): 1,999 to 2,077 s each on 4 vCPUs (AMD EPYC).", "r²SCAN relaxation of the glass in the DFT code, 6 runs (110 atoms): 209 to 580 s each on 16 vCPUs (Intel Xeon).", "levels of the glass in the DFT code, once with HSE06 and twice with dielectric-dependent PBE0, 6 runs (110 atoms): 206 to 447 s each on 16 vCPUs (AMD EPYC, Intel Xeon).", "melt and quench of the insulator on the channel with PET-MAD, 10 runs (281 atoms): 1,031 to 1,779 s each on 16 vCPUs (AMD EPYC).", "r²SCAN relaxation of the stack in the DFT code, 10 runs (377 atoms): 197 to 498 s each on 16 vCPUs (AMD EPYC, Intel Xeon)."]}